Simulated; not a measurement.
{"material": "amorphous Ta₄₀Ge₃₂W₂₈ oxide", "family": "optical oxide films and glasses", "design": {"base": "Ge", "second": "W", "second_percent": 28, "third": "Ta", "third_percent": 40, "fourth": null, "fourth_percent": 0}, "nominal_atomic_percent": {"Ge": 9.2, "O": 71.26, "Ta": 11.49, "W": 8.05}, "method": "One cell of this glass, which learned potentials quenched from the melt and DFT then relaxed. One cell's values scatter about the glass's. Springs kept the hot anions from pairing. So fast a quench leaves more disorder than a real glass has, and the composition may really crystallise or unmix. VASP then calculated the cells in r²SCAN+rVV10 at one k-point, without spin. A cell counts as relaxed if no force is over 0.15 eV/Å. A learned potential proposes how the ions follow a strain or a field, and directions in which it slides are pinned. That can leave one cell's modulus a fifth too high. The moduli are Voigt's averages, an upper bound. Neighbours are counted within 1.32 times the cation's usual distance to its three nearest anions, and their means are over the cations. The mean bond length averages each kind of bond's median. The formation energy is from the elements' crystals and molecules, whose runs had their own cutoff and k-meshes, with no correction. The electrons' responses are plain r²SCAN's. The spectrum is of independent electrons on a finer mesh, with the empty bands raised by HSE06's shift. Tauc's line is fitted where α is 30,000 to 200,000 per cm, and no gap is given where it ends well below the cells' lowest transitions. The index is at 633 nm, from ε∞ in a finite field, with that spectrum's dispersion.", "check_against_measurements": {"summary": "Against measurements on dense films and bulk glasses of oxides and oxynitrides, this method's mean error, and its root-mean-square error in a change, were: density 1% low and 5% (45 cases); Young's modulus 18% low and 21% (29 cases); index 1% high and 3% (34 cases); dielectric constant κ 3% low and 37% (76 cases); Tauc gap 13% low and 23% (31 cases, and 1 with no value). Over amorphous materials of all sorts, they were 1% high and 2% for 50 bond lengths, and 1% high and 13% for 53 coordination numbers. No formation energy or thermal conductivity was compared.", "properties": {"density": {"bar": "met", "least_change_taken_as_resolved": "12%"}, "Young's modulus": {"bar": "missed, with an error in a change of 21% (23% among films), against a bar of 11% and 64% for predicting no change", "least_change_taken_as_resolved": "26%"}, "refractive index": {"bar": "missed, with an error in a change of 4.1% among films, against a bar of 3.5% and 19% for predicting no change", "least_change_taken_as_resolved": "7%"}, "dielectric constant κ": {"bar": "missed, with an error in a change of 37% (45% among films), against a bar of 15% and 90% for predicting no change", "least_change_taken_as_resolved": "57%"}, "Tauc gap": {"bar": "missed, with an error in a change of 23%, against a bar of 9% and 39% for predicting no change", "least_change_taken_as_resolved": "26%"}, "mean bond length": {"bar": "missed, with an error in a change of 2.7% among films, against a bar of 2% and 22% for predicting no change", "least_change_taken_as_resolved": "4%"}, "mean coordination number": {"bar": "missed, with an error in a change of 13% (15% among films), against a bar of 10% and 69% for predicting no change", "least_change_taken_as_resolved": "17%"}}}, "atoms_in_the_cell": {"Ge": 9, "O": 72, "Ta": 12, "W": 8}, "density_g_per_cm3": 6.13, "youngs_modulus_gpa": 73.577, "mean_coordination": 5.207, "mean_bond_length_angstrom": 1.884, "formation_energy_ev_per_atom": -2.409, "static_dielectric_constant": 13.45, "refractive_index": 1.961, "tauc_gap_ev": 4.238, "bulk_modulus_gpa": 48.05, "shear_modulus_gpa": 29.554, "electronic_dielectric_constant": 3.685, "hse06_gap_between_levels_at_gamma_ev": 4.191, "failures": [], "structure_from_the_learned_potential": {"cubic_cell_side_angstrom": 11.494, "positions_angstrom": {"Ge": [[10.66, 1.829, 3.766], [9.543, 7.448, 5.951], [5.594, 3.944, 3.041], [8.337, 3.72, 7.658], [11.342, 9.677, 8.727], [7.102, 0.941, 6.937], [8.392, 10.239, 8.972], [3.189, 7.178, 8.615], [0.534, 5.829, 5.159]], "O": [[7.109, 6.464, 10.939], [3.687, 11.236, 1.845], [6.724, 7.309, 3.063], [2.783, 7.913, 2.174], [4.14, 1.094, 9.035], [9.275, 2.699, 4.279], [6.588, 2.196, 9.917], [0.967, 9.779, 7.433], [0.463, 10.901, 9.882], [4.003, 6.668, 10.398], [11.136, 4.626, 0.042], [7.691, 5.006, 8.592], [11.035, 8.158, 9.496], [4.705, 9.312, 3.372], [0.801, 6.853, 0.348], [4.296, 6.894, 4.132], [8.586, 3.321, 11.364], [11.19, 6.909, 6.258], [4.449, 9.151, 6.083], [3.483, 5.596, 7.958], [8.098, 8.711, 9.766], [2.377, 2.294, 2.737], [8.719, 6.524, 4.736], [7.18, 2.67, 6.881], [11.237, 10.985, 1.148], [3.351, 5.778, 1.256], [9.019, 11.267, 10.343], [2.91, 3.577, 9.955], [9.675, 6.145, 10.031], [1.82, 1.173, 0.348], [5.111, 2.32, 2.488], [1.853, 7.398, 9.739], [0.758, 5.096, 8.935], [7.893, 1.021, 0.712], [2.415, 7.694, 7.016], [6.019, 10.303, 1.096], [4.499, 3.246, 7.978], [7.012, 4.212, 4.018], [9.145, 4.438, 6.307], [6.236, 7.402, 5.972], [10.867, 2.348, 2.051], [10.498, 1.807, 11.048], [1.752, 4.755, 3.193], [8.793, 7.38, 7.517], [2.054, 2.405, 7.605], [5.313, 4.428, 10.438], [7.639, 0.399, 8.56], [9.191, 2.612, 8.76], [0.618, 2.208, 4.653], [5.446, 0.676, 6.586], [6.177, 7.143, 8.496], [4.328, 2.05, 11.419], [5.926, 4.911, 1.606], [1.919, 9.467, 4.81], [1.609, 6.909, 4.24], [9.844, 10.181, 7.986], [7.06, 9.512, 4.56], [4.025, 4.478, 3.684], [2.948, 9.22, 0.106], [10.822, 4.976, 4.245], [7.196, 0.387, 3.365], [9.629, 9.104, 5.274], [6.917, 9.726, 7.672], [9.255, 4.559, 2.212], [4.192, 8.677, 8.559], [5.061, 7.777, 0.872], [3.491, 2.378, 5.42], [1.616, 4.59, 5.871], [8.253, 0.135, 5.9], [2.93, 11.25, 6.763], [8.702, 10.037, 2.37], [10.224, 0.147, 3.929]], "Ta": [[8.446, 1.622, 10.208], [8.904, 4.604, 4.4], [3.731, 1.391, 7.164], [3.593, 1.548, 1.573], [2.19, 3.246, 4.423], [0.031, 6.404, 10.145], [8.073, 6.809, 9.222], [5.494, 5.954, 0.112], [8.756, 10.536, 4.469], [4.272, 9.377, 1.53], [2.317, 4.123, 8.321], [2.649, 7.338, 0.174]], "W": [[2.507, 9.438, 6.391], [2.955, 6.195, 3.134], [7.449, 11.175, 1.791], [0.257, 0.475, 11.36], [10.017, 3.608, 0.932], [4.822, 2.768, 9.762], [5.864, 8.147, 4.254], [5.694, 8.482, 7.418]]}}, "structure_relaxed_by_dft": {"cubic_cell_side_angstrom": 11.385, "positions_angstrom": {"Ge": [[10.571, 1.813, 3.775], [9.44, 7.367, 5.959], [5.497, 3.856, 3.054], [8.211, 3.741, 7.605], [11.271, 9.526, 8.555], [7.071, 0.903, 6.897], [8.395, 10.154, 8.919], [3.134, 7.1, 8.459], [0.541, 5.796, 5.169]], "O": [[7.034, 6.422, 10.938], [3.481, 11.135, 2.006], [6.615, 7.149, 2.984], [2.716, 7.913, 2.166], [4.15, 1.032, 8.949], [9.181, 2.663, 4.316], [6.573, 2.229, 9.799], [0.932, 9.54, 7.2], [0.567, 10.756, 9.663], [3.928, 6.635, 10.247], [11.118, 4.607, 0.076], [7.514, 4.998, 8.553], [10.838, 8.065, 9.386], [4.738, 9.211, 3.341], [0.783, 6.874, 0.343], [4.215, 6.834, 4.143], [8.508, 3.346, 11.272], [11.071, 6.8, 6.326], [4.482, 9.068, 5.945], [3.491, 5.493, 7.897], [8.02, 8.689, 9.789], [2.264, 2.381, 2.628], [8.616, 6.502, 4.689], [7.1, 2.637, 6.835], [11.106, 10.798, 1.04], [3.302, 5.774, 1.236], [9.216, 11.229, 10.193], [2.859, 3.441, 9.853], [9.56, 6.023, 9.981], [1.775, 1.105, 0.278], [5.012, 2.237, 2.51], [1.792, 7.4, 9.578], [0.771, 5.033, 8.844], [7.866, 0.98, 0.659], [2.452, 7.518, 6.791], [5.867, 10.311, 1.094], [4.448, 3.193, 7.869], [6.922, 4.156, 4.009], [9.034, 4.48, 6.282], [6.188, 7.257, 5.97], [10.734, 2.3, 2.053], [10.436, 1.879, 10.947], [1.694, 4.752, 3.16], [8.651, 7.34, 7.503], [2.022, 2.306, 7.49], [5.211, 4.4, 10.35], [7.597, 0.4, 8.556], [9.154, 2.663, 8.664], [0.644, 2.168, 4.655], [5.428, 0.591, 6.511], [6.063, 7.153, 8.552], [4.357, 1.964, 11.334], [5.803, 4.816, 1.614], [2.012, 9.462, 4.624], [1.524, 6.917, 4.198], [9.77, 10.06, 7.836], [7.066, 9.344, 4.531], [3.939, 4.438, 3.694], [2.866, 9.25, 0.07], [10.737, 4.909, 4.259], [7.153, 0.428, 3.381], [9.634, 8.994, 5.241], [6.89, 9.654, 7.595], [9.186, 4.547, 2.231], [4.069, 8.656, 8.388], [4.921, 7.76, 0.817], [3.528, 2.303, 5.31], [1.653, 4.552, 5.846], [8.247, 0.112, 5.881], [2.904, 11.085, 6.721], [8.582, 9.913, 2.335], [10.181, 0.118, 3.86]], "Ta": [[8.459, 1.655, 10.109], [8.811, 4.581, 4.362], [3.719, 1.341, 7.066], [3.473, 1.523, 1.551], [2.202, 3.231, 4.386], [0.026, 6.331, 10.056], [7.969, 6.767, 9.235], [5.38, 5.895, 0.143], [8.729, 10.403, 4.439], [4.156, 9.359, 1.55], [2.305, 4.033, 8.208], [2.621, 7.37, 0.119]], "W": [[2.533, 9.305, 6.226], [2.878, 6.185, 3.102], [7.351, 11.094, 1.797], [0.213, 0.412, 11.144], [9.957, 3.596, 0.939], [4.787, 2.703, 9.669], [5.832, 8.005, 4.229], [5.659, 8.412, 7.352]]}}, "run_times": ["melt and quench on the learned potential PET-MAD-S 1.6 (with VASP's single points, to correct its pressure), 6 runs (97 to 101 atoms): 8,297 to 16,114 s each on 4 vCPUs (AMD EPYC).", "r²SCAN+rVV10 relaxation in VASP, 6 runs (97 to 101 atoms): 1,076 to 2,861 s each on 16 vCPUs (AMD EPYC, Intel Xeon).", "r²SCAN response to a field in VASP, 4 runs (97 to 101 atoms): 2,425 to 4,996 s each on 16 vCPUs (AMD EPYC, Intel Xeon).", "r²SCAN+rVV10 force constants in VASP, 4 runs (97 to 101 atoms): 1,440 to 3,104 s each on 16 vCPUs (AMD EPYC, Intel Xeon).", "r²SCAN+rVV10 elastic constants in VASP, 5 runs (101 atoms): 1,827 to 4,328 s each on 16 vCPUs (AMD EPYC, Intel Xeon).", "HSE06 levels in VASP, 4 runs (97 to 101 atoms): 291 to 429 s each on 16 vCPUs (AMD EPYC, Intel Xeon).", "r²SCAN optical spectrum in VASP, 4 runs (97 to 101 atoms): 677 to 1,392 s each on 16 vCPUs (AMD EPYC, Intel Xeon).", "r²SCAN response to a field in VASP (again, by damped steps, as the Born charges had missed their sum rule), 2 runs (97 to 101 atoms): 3,549 to 6,529 s each on 16 vCPUs (AMD EPYC).", "r²SCAN+rVV10 elastic constants in VASP, with no result: 1,740 s on 16 vCPUs (Intel Xeon)."]}